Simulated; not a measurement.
{"formula": "Cd2TeSe", "space_group": "I-42d", "property": "point defect", "of": {"defect": "Te on Cd's site"}, "method": {"name": "r²SCAN+rVV10 supercell at one k-point, searched from several starting structures in PBEsol, corrected for its size, and set against HSE06's band edges", "program": "VASP 6.6.1, with our DFT code for the band edges and the permittivity, and pydefect 0.10.1 for the correction", "known_error": "This sort of defect wasn't checked systematically, but donors' levels deeper than 0.1 eV were 0.4 eV from measured ones on average, and anion vacancies' 0.6 eV; formation energies were 0.5 eV off for Schottky and Frenkel pairs, nearly all in halides, and a like calculation of neutral oxygen vacancies was 0.8 eV off."}, "notes": ["Charges from +4 to −2 were calculated, in a supercell of 48 atoms whose images lie 11.8 Å apart. There, at one mean-value k-point, away from Γ, VASP relaxed 27 defect structures with PBEsol, and then, with r²SCAN+rVV10, the best at each charge that the defect held. A relaxation stops, often at its first step in the second functional, once it is predicted to gain under 4 meV more in the first or 8 meV in the second, and that gain is counted. One that runs out of steps may have up to 50 meV left. The size correction (after Kumagai and Oba) uses a static permittivity of 10.3.", "The remaining notes are on the crystal's structure and ground state.", "Without spin–orbit coupling, a narrow gap in r²SCAN+rVV10 of a compound of Sb, Te, Hg or Tl can be too wide as well as too narrow.", "With spin–orbit coupling a gap in r²SCAN+rVV10 is usually too narrow, so it needn't be nearer the real one than the gap without."], "caution": "Some of these results are doubtful; see the notes after them.", "values": {"host_band_gap_eV": 1.47, "stable_charges": [2, 1, 0, -1], "transition_levels": [{"charges": "+2/+1", "above_valence_band_eV": 0.18, "below_conduction_band_eV": 1.29}, {"charges": "+1/0", "above_valence_band_eV": 0.61, "below_conduction_band_eV": 0.85}, {"charges": "0/-1", "above_valence_band_eV": 1.37, "below_conduction_band_eV": 0.1}], "formation_energy_with_fermi_level_at_valence_band_top_eV": {"+2": 0.8, "+1": 0.98, "0": 1.59, "-1": 2.96, "-2": 4.51}, "formation_energy_with_fermi_level_in_mid_gap_eV": 1.59, "growth_for_these_energies": {"favours_the_defect": "most", "chemical_potentials_from_elements_at_0_K_eV": {"Te": 0.0, "Cd": -1.03}, "in_equilibrium_with": ["the phases into which the crystal would decompose, in its place", "elemental Te", "solid CdSe from the Materials Project"]}, "opposite_growth": {"chemical_potentials_from_elements_at_0_K_eV": {"Te": -1.03, "Cd": 0.0}, "in_equilibrium_with": ["the phases into which the crystal would decompose, in its place", "elemental Cd", "solid CdSe from the Materials Project"], "adds_to_formation_energy_eV": 2.07}, "unpaired_electrons": {"+2": 0, "+1": 1, "0": 0, "-1": 1}, "capture_of_a_carrier": {"charge_before": 1, "captures": "electron", "zero_phonon_line_eV": 0.85, "relaxation_energy_eV": 0.45, "mean_phonon_energy_meV": 14, "huang_rhys_factor": null, "classical_barrier_to_nonradiative_capture_eV": 0.09, "emission_peak_if_radiative_eV": 0.4, "emission_width_at_300_K_eV": 0.37}}, "structure": {"cell": {"a": 6.308, "c": 12.609}, "sites": [["Cd", "8d", 0.2721, 0.25, 0.125], ["Te", "4a", 0, 0, 0], ["Se", "4b", 0, 0, 0.5]], "relaxed_in": "r²SCAN+rVV10", "starting_structure": "a calculated one from the Alexandria database"}, "ground_state": {"method": "r²SCAN+rVV10", "program": "our DFT code", "energy_above_hull_meV_per_atom": 7, "magnetic_order": "none"}, "notes_on_the_results": {"notes": ["Aligned by the mean electrostatic potential, HSE06's valence-band top lies 0.23 eV below r²SCAN+rVV10's, and its conduction-band bottom 0.21 eV above r²SCAN+rVV10's, whose gap is 1.02 eV with the supercell's settings. These values leave out spin–orbit coupling, which narrows the ground state's gap by 0.19 eV. Unless it is said below, a deep level stays put while those edges move, so its depth changes by that edge's shift.", "At a charge of +2, it has 2 Se at 2.76 to 2.83 Å and 2 Te at 2.89 Å, where Cd had 2 Se at 2.65 Å and 2 Te at 2.81 Å. At a charge of +1, with one unpaired electron and 85% of the atoms' spin on two Te, it has 2 Se at 2.74 to 2.78 Å and 2 Te at 2.89 to 3.33 Å, where Cd had 2 Se at 2.65 Å and 2 Te at 2.81 Å, and lies 0.6 Å off the site. At a charge of 0, it has 1 Se at 2.81 Å and 2 Te at 2.87 to 2.89 Å, where Cd had 2 Se at 2.65 Å and 2 Te at 2.81 Å (of which 1 Se is now 3.61 Å away), and lies 1.1 Å off the site. At a charge of −1, with one unpaired electron and 76% of the atoms' spin on two Te, it has 1 Se at 2.72 Å, 1 Cd at 2.93 Å and 2 Te at 3.01 to 3.29 Å, where Cd had 2 Se at 2.65 Å and 2 Te at 2.81 Å (of which 1 Se is now 3.67 Å away), and lies 1.4 Å off the site, and one Se atom has moved 1.1 Å away from the defect's site.", "These energies put the crystal 7 meV per atom above its competing phases of other formulas, which is within the functional's error, so it is taken as level with them, which narrows the chemical potentials' range or fixes them.", "At a charge of +1 the defect can capture an electron from the conduction-band bottom, which frees 0.85 eV. The atoms then move, by 18.1 amu^½ Å in mass-weighted distance, and give 0.45 eV to phonons, so the emission peaks at 0.40 eV. Of that relaxation, 0.08 eV is the correction for the cell's size, mostly for the ions' polarisation beyond it. The motion and its forces are only those within the cell. By the forces that set off that motion, the phonons' mean energy is 14 meV, and so the Huang–Rhys factor is 32. That makes the band 0.19 eV wide at half its height in the cold, and 0.37 eV at 300 K. The two states' parabolas cross 0.09 eV up, which is the classical barrier to capture without light. Any error in HSE06's gap passes into these energies. Stiff modes rule the phonons' mean energy, and far softer ones the atoms' motion, so that Huang–Rhys factor can't be trusted. In our tests in GaN, this method's emission peaks were 0.15 to 0.9 eV too low.", "That near the valence-band top, and at so high a charge, (+2/+1) may not lie in the gap at all, given the error of the correction for the cell's size.", "At a charge of −2, where it isn't stable, the last carriers may be the band's own, which only so small a cell holds near the defect. The level (+2/+1) lies inside r²SCAN's own valence band, and would leave the gap if it moved with that edge to HSE06's. The level (0/−1) lies inside r²SCAN's own conduction band, and would leave the gap if it moved with that edge to HSE06's. The level (0/−1) lies so near the conduction-band bottom that the charge −1 may not be stable. Places off the site weren't searched at a charge of +4, and so small an ion may lie lower at one. Only the nearest neighbours are listed, so longer bonds may be left out."]}, "run_times": {"this_property": ["Our DFT code, r²SCAN single point, 2 runs (8 atoms): 8 s (36 k-points) and 12 s (147 k-points) on 4 vCPUs (AMD EPYC).", "Our DFT code, r²SCAN single point with band energies, 3 runs (8 atoms): from 8 s (75 k-points, bands at 4 k-points) to 13 s (36 k-points, bands at 39 k-points) on 4 vCPUs (AMD EPYC), summing to 30 s.", "Our DFT code, HSE06 single point (8 atoms, 75 k-points): 37 s on 16 vCPUs (AMD EPYC).", "Our DFT code, r²SCAN DFPT Γ-point phonons, permittivity and Born charges with their ground state (8 atoms, 5×5×5 k-mesh, 7×7×7 k-mesh for the density and further k-points of its own for the field's response): 2.1 min on 16 vCPUs (AMD EPYC).", "pydefect, finite-size charge corrections, 26 runs: 2 to 3 s each on 4 vCPUs, summing to 57 s.", "Its runs, timed or not, include those on the perfect crystal, and any on an element, but not those behind its hull of competing phases."]}}